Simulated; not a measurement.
{"formula": "CaMnP2O7", "space_group": "P-1", "property": "refractive index and optical absorption", "method": {"name": "r²SCAN+U by independent particles, moved to HSE06's gap, without excitons, local fields, phonons or spin–orbit coupling", "program": "dft", "known_error": "We have no test on magnets, and in our tests on 54 other crystals with direct gaps over 1.2 eV, it missed the refractive index measured below the gap by 3% on average."}, "notes": ["In a magnet one shift for all transitions is crude, and those within an ion's own shell, which colour many such crystals, are missing.", "The onsets share the error of HSE06's gap. We have no test on such salts of divalent manganese, and in our tests on ten ionic halides without moments, to which it gave 4 to 6 eV, HSE06 was 1.1 to 2.6 eV narrower than the measured band gap.", "The remaining notes are on the crystal's structure and ground state.", "In our tests on oxides of divalent Mn or Ni, the gap in r²SCAN with a U was mostly too narrow, by up to 1.8 eV.", "r²SCAN+U can choose the wrong magnetic order, or give one to a crystal that really has none."], "values": {"refractive_index_at_long_wavelengths": 1.67, "electronic_permittivity": 2.8, "refractive_index_at_589_nm": 1.69, "refractive_index_at_589_nm_by_polarisation": {"nearly perpendicular to the ac plane": 1.68, "at 4° from a": 1.69, "at 9° from c": 1.7}, "birefringence_at_long_wavelengths": 0.021, "birefringence_at_589_nm": 0.021, "abbe_number": 71, "onset_of_direct_absorption_at_1_per_μm_eV": 6.39, "onset_above_band_gap_eV": 0.59, "onset_of_direct_absorption_at_10_per_μm_eV": 7.99, "direct_absorption_at_589_nm_per_μm": 0, "efficiency_of_an_ideal_solar_cell_0.5_μm_thick_by_direct_absorption_percent": 0.0}, "structure": {"cell": {"a": 6.548, "b": 6.643, "c": 6.606, "alpha": 65.95, "beta": 83.13, "gamma": 87.22}, "sites": [["Ca", "2i", 0.1298, 0.3143, 0.2358], ["Mn", "2i", 0.3498, 0.7331, 0.3951], ["P", "2i", 0.1458, 0.2406, 0.7357], ["P", "2i", 0.3675, 0.8184, 0.8639], ["O", "2i", 0.02, 0.8086, 0.3823], ["O", "2i", 0.0672, 0.3574, 0.8821], ["O", "2i", 0.2364, 0.0162, 0.9017], ["O", "2i", 0.2539, 0.759, 0.7095], ["O", "2i", 0.3219, 0.3612, 0.5554], ["O", "2i", 0.3674, 0.644, 0.1005], ["O", "2i", 0.4192, 0.0859, 0.2425]], "relaxed_in": "r²SCAN+U (U = 1.7 eV on Mn)", "starting_structure": "a measured one from the Crystallography Open Database"}, "ground_state": {"method": "r²SCAN+U", "program": "dft", "energy_above_hull_meV_per_atom": 0, "magnetic_order": "antiferromagnetic"}, "notes_on_the_results": {"notes": ["Every transition is moved up by 1.04 eV, which makes the least direct gap 5.80 eV, as in HSE06. That is also its band gap.", "The transition across r²SCAN+U's least direct gap is weak: its Kane energy 2|p|²/m is 0.01 eV, as a mean over polarisations. The first transition at that point whose mean Kane energy is 1 eV or more lies 1.91 eV higher.", "Direct absorption that is under 1 per μm, but can still matter in a thick piece, begins at the least direct gap of 5.80 eV.", "Some polarisation reaches 1 per μm at 6.37 eV, and at 6.67 eV all of them do, a spread of 0.30 eV.", "Up to 13 eV, the mean ε₂, smoothed, has a peak of 3.5 at 11.7 eV."]}, "run_times": {"this_property": ["HSE06 single point with band energies (44 atoms, 12 k-points, bands at 1 k-point, spin-polarised): 11 min on 16 vCPUs (AMD EPYC).", "r²SCAN+U single point with independent-particle optics, 2 runs (44 atoms, 75 k-points, spin-polarised): 78 s (1 k-point for the optics, 117 empty bands) and 33 min (158 empty bands) on 16 vCPUs.", "Together these used 12 vCPU-hours."]}}